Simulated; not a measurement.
{"formula": "Gd3WO6(BO3)", "space_group": "P6_3", "property": "band gap and magnetic moments under pressure", "method": {"name": "r²SCAN, from cells of slightly less and more volume with the shape and atoms relaxed, at 0 K", "program": "dft", "known_error": "In our tests of r²SCAN on nine mostly stiff crystals without moments, the gap's dE/d ln V was on average 1.0 eV from the measured one and its dE/dP 7 meV per GPa, though a soft crystal's error per GPa can be many times that, and those tests say nothing of a magnet's slopes."}, "notes": ["The slopes leave out spin–orbit coupling, which can change them.", "The remaining notes are on the crystal's structure and ground state.", "In a wide-gap oxide of Ti, V, Nb, Ta, Mo or W, the gap in r²SCAN is typically 0 to 15% below the measured edge of absorption, by our tests.", "r²SCAN can choose the wrong magnetic order, or give one to a crystal that really has none."], "caution": "Some of these results are doubtful; see the notes after them.", "values": {"gap_slope_with_pressure_meV_per_GPa": null, "gap_slope_with_log_volume_eV": null, "least_direct_gap_slope_with_log_volume_eV": null, "log_moment_slope_with_log_volume": 0.02, "hydrostatic_bulk_modulus_GPa": 134}, "structure": {"cell": {"a": 8.555, "c": 5.414}, "sites": [["Gd", "6c", 0.083, 0.3583, 0], ["W", "2b", "1/3", "2/3", 0.4585], ["B", "2a", 0, 0, 0.3376], ["O", "6c", 0.0507, 0.1793, 0.3465], ["O", "6c", 0.1353, 0.619, 0.2282], ["O", "6c", 0.1988, 0.7312, 0.6648]], "relaxed_in": "r²SCAN", "starting_structure": "a calculated one from the Materials Project"}, "ground_state": {"method": "r²SCAN", "program": "dft", "energy_above_hull_meV_per_atom": 0, "band_gap_eV": 3.69, "band_gap_with_spin_orbit_eV": 3.65, "magnetic_order": "ferrimagnetic", "kind_of_order_is_decided_in_this_method": false}, "notes_on_the_results": {"notes": ["With 2% less and more volume (steps of 0.02 in ln V), and the shape and atoms relaxed, in the same magnetic order, the pressure changes by +2.85 and −2.49 GPa, which is a bulk modulus of 134 GPa. Each 1% of volume changes a by 0.34% and c by 0.32%.", "The r²SCAN gap changes by −3 meV when squeezed and by −6 meV when stretched. Those make no single slope. The squeezed side alone gives a dE/d ln V of 0.15 eV and the stretched side −0.31, and neither counts as a result.", "The least direct gap changes by −4 meV when squeezed and by −11 meV when stretched. Those make no single slope. The squeezed side alone gives a dE/d ln V of 0.18 eV and the stretched side −0.57, and neither counts as a result.", "The integral of the spin density's size, which is 1.51 μB per atom, changes by −0.03% when squeezed and by +0.03% when stretched, so d ln m/d ln V is 0.02. The net moment doesn't change.", "The remaining notes are on the crystal's structure and ground state.", "The magnetic order is undecided, since the lowest states are too close to rank with confidence.", "The gap depends on the order: in r²SCAN and on the same k-points, another state, with opposed spins and no net moment, has a gap that is 0.07 eV wider."]}, "run_times": {"this_property": ["r²SCAN relaxation in a fixed cell, 7 runs (28 atoms, 175 k-points, spin-polarised): from 2.6 min (4 steps) to 3.9 min (5 steps) on 16 vCPUs (AMD EPYC), summing to 23 min.", "r²SCAN single point with band energies, 3 runs (28 atoms, 175 k-points, spin-polarised): from 68 s (bands at 47 k-points) to 1.7 min (bands at 63 k-points) on 16 vCPUs (AMD EPYC), summing to 4.0 min.", "Together these used 7.3 vCPU-hours."]}}